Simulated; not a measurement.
{"series": "HfO2 with 1 Sc on cation sites and 1 X on cation sites, in a cell of 32 formula units, stress-free", "what_changes": "the element X", "about": "These values are gathered from the members' own records, and the series may have further members that aren't given here. A pair of members is compared in the methods that have both. The methods disagree on it if two put it in opposite orders, each by more than any stated margin, and it's otherwise too close to tell if one is within that margin. Signs are counted likewise. A percentage is null where the mean size is within the margin. Agreement between methods doesn't show that they're right.", "quantities": [{"quantity": "the monoclinic (P2₁/c) phase's energy over the polar phase's, in meV per formula unit"}, {"quantity": "the tetragonal (P4₂/nmc) phase's energy over the polar phase's, in meV per formula unit"}, {"quantity": "the polar phase's gap, in eV", "methods_and_checks": ["DFT, from structures that the learned potential PET-MAD proposed. Each semilocal functional has its own relaxations, and any other method is a single point on those of r²SCAN+rVV10. The gap counts a defect's level. The nearest checks against measurements follow. The HSE06 gap, against a film of Hf0.5Zr0.5O2: 6% too high on 1 value (mark 10%). This met our marks."], "agreement": {"margin": 0.03, "all methods": {"on_each_pair's_order": {"agree": 6, "disagree": 0}}, "r²SCAN against r²SCAN+rVV10": {"on_each_pair's_order": {"agree": 6, "disagree": 0}, "mean_difference": 0.03, "mean_absolute_difference_as_percent_of_the_mean_size": 0.8}, "PBEsol against r²SCAN+rVV10": {"on_each_pair's_order": {"agree": 6, "disagree": 0}, "mean_difference": -0.432, "mean_absolute_difference_as_percent_of_the_mean_size": 12.1}, "LDA against r²SCAN+rVV10": {"on_each_pair's_order": {"agree": 6, "disagree": 0}, "mean_difference": -0.46, "mean_absolute_difference_as_percent_of_the_mean_size": 12.8}, "HSE06 against r²SCAN+rVV10": {"on_each_pair's_order": {"agree": 6, "disagree": 0}, "mean_difference": 1.14, "mean_absolute_difference_as_percent_of_the_mean_size": 31.9}}}, {"quantity": "the barrier to uniform reversal by the tetragonal structure, in meV per formula unit"}, {"quantity": "the barrier to uniform reversal across the cation planes, in meV per formula unit"}, {"quantity": "the barrier on the lowest free path found, in meV per formula unit"}, {"quantity": "the polarisation that reverses by the tetragonal structure, in μC/cm²", "methods_and_checks": ["DFT, from structures that the learned potential PET-MAD proposed. Each semilocal functional has its own relaxations, and any other method is a single point on those of r²SCAN+rVV10. The nearest checks against measurements follow, for r²SCAN+rVV10. The polarisation by the tetragonal route, against spontaneous ones inferred from Y-doped HfO2 films: 12% off on 3 values (mark 20%). This met our marks. That polarisation, against √3 times the remanent one of (111) HfO2 films with Ce, Y or Zr: 2.1 times as large on 5 values (mark 20%); the changes are 46% off; 2 of 2 go the right way. This missed our marks. A remanent value counts only the part of a film that is polar and switches."]}, {"quantity": "the polarisation that reverses across the cation planes, in μC/cm²", "methods_and_checks": ["DFT, from structures that the learned potential PET-MAD proposed. Each semilocal functional has its own relaxations, and any other method is a single point on those of r²SCAN+rVV10. The nearest checks against measurements follow, for r²SCAN+rVV10. The polarisation by the tetragonal route, against spontaneous ones inferred from Y-doped HfO2 films: 12% off on 3 values (mark 20%). This met our marks. That polarisation, against √3 times the remanent one of (111) HfO2 films with Ce, Y or Zr: 2.1 times as large on 5 values (mark 20%); the changes are 46% off; 2 of 2 go the right way. This missed our marks. A remanent value counts only the part of a film that is polar and switches."], "agreement": {"margin": 0.3, "all methods": {"on_each_pair's_order": {"agree": 5, "disagree": 0, "too_close_to_tell": 1}}, "r²SCAN against r²SCAN+rVV10": {"on_each_pair's_order": {"agree": 5, "disagree": 0, "too_close_to_tell": 1}, "mean_difference": 1.4, "mean_absolute_difference_as_percent_of_the_mean_size": 2.0}, "PBEsol against r²SCAN+rVV10": {"on_each_pair's_order": {"agree": 5, "disagree": 0, "too_close_to_tell": 1}, "mean_difference": -0.4, "mean_absolute_difference_as_percent_of_the_mean_size": 0.6}, "LDA against r²SCAN+rVV10": {"on_each_pair's_order": {"agree": 5, "disagree": 0, "too_close_to_tell": 1}, "mean_difference": -1.02, "mean_absolute_difference_as_percent_of_the_mean_size": 1.5}}}]}